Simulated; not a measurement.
{"formula": "Bi2Cu2O2SeS", "space_group": "P4mm", "property": "band gap under pressure", "method": {"name": "r²SCAN, from cells of slightly less and more volume with the shape and atoms relaxed, at 0 K", "program": "dft", "known_error": "In our tests of r²SCAN on nine mostly stiff crystals without moments, the gap's dE/d ln V was on average 1.0 eV from the measured one and its dE/dP 7 meV per GPa, though a soft crystal's error per GPa can be many times that."}, "notes": ["The remaining notes are on the crystal's structure and ground state.", "The ground state's two gaps alone don't show whether spin–orbit coupling has inverted the bands.", "r²SCAN puts Cu's and Ag's filled d levels too high, so such a compound's gap is typically 0.6 to 1.1 eV too narrow, and can close.", "With spin–orbit coupling a gap in r²SCAN is usually too narrow, unless the bands are inverted, so it needn't be nearer the real one than the gap without."], "caution": "Some of these results are doubtful; see the notes after them.", "values": {"gap_slope_with_pressure_meV_per_GPa": 37.4, "gap_slope_with_log_volume_eV": -3.24, "least_direct_gap_slope_with_log_volume_eV": -4.96, "hydrostatic_bulk_modulus_GPa": 86.5}, "structure": {"cell": {"a": 3.891, "c": 8.831}, "sites": [["Bi", "1a", 0, 0, 0], ["Bi", "1b", 0.5, 0.5, 0.2859], ["Cu", "2c", 0.5, 0, 0.6604], ["O", "2c", 0.5, 0, 0.1394], ["Se", "1a", 0, 0, 0.4735], ["S", "1b", 0.5, 0.5, 0.8097]], "relaxed_in": "r²SCAN", "starting_structure": "a calculated one from the Open Quantum Materials Database"}, "ground_state": {"method": "r²SCAN", "program": "dft", "energy_above_hull_meV_per_atom": 0, "band_gap_eV": 0.69, "band_gap_with_spin_orbit_eV": 0.3, "magnetic_order": "none"}, "notes_on_the_results": {"notes": ["With 2% less and more volume (steps of 0.02 in ln V), and the shape and atoms relaxed, the pressure changes by +1.82 and −1.64 GPa, which is a bulk modulus of 86.5 GPa. Each 1% of volume changes a by 0.24% and c by 0.51%.", "The r²SCAN gap changes by +66 meV when squeezed and by −64 meV when stretched, so dE/d ln V is −3.24 eV and dE/dP is 37.4 meV per GPa.", "The least direct gap changes by +100 meV when squeezed and by −98 meV when stretched, so its dE/d ln V is −4.96 eV and its dE/dP is 57.3 meV per GPa.", "Spin–orbit coupling more than halves the gap in r²SCAN, so these values, which leave it out, may be far off."]}, "run_times": {"this_property": ["r²SCAN relaxation in a fixed cell, 5 runs (8 atoms, 294 k-points): from 18 s (1 step) to 43 s (4 steps) on 4 vCPUs (AMD EPYC), summing to 2.9 min.", "r²SCAN single point with band energies, 3 runs (8 atoms, 192 k-points, bands at 26 k-points): 14 to 17 s each on 4 vCPUs (AMD EPYC), summing to 46 s.", "Together these used 15 vCPU-minutes."]}}